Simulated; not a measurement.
{"formula": "SrY3Mg4", "space_group": "P4/mmm", "property": "magnetic ground state among collinear orders", "method": {"name": "r²SCAN", "program": "dft", "known_error": "On metals with no moment on V to Ni or in an f shell in our tests, it told rightly whether a magnet has a net moment or is an antiferromagnet in 4 of 7, gave moments to 7 of 18 that have no magnetic order, and made weak magnets' moments several times too large. Its competing phases and elements may have used any of our builds. Put on one zero, their energies agreed within 0.13 meV per atom in nine of ten, but about one magnetic run in fifty ended in another state."}, "notes": ["The moments are spins alone, and a site's is that within a sphere whose radius is about 0.4 of its atom's shortest bond.", "A label such as Y1 counts that element's sites, in the structure's order."], "caution": "Some of these results are doubtful; see the notes after them.", "values": {"magnetic_order": "ferromagnetic", "kind_of_order_is_decided_in_this_method": false, "net_moment_μB_per_formula_unit": 0.28, "magnetisation_T": 0.014, "site_moments_μB": {"Y1": 0.11, "Y2": -0.07, "Y3": 0.1}, "spin_polarisation_at_fermi_level_percent": -11, "list_of_orders": [{"order": "parallel spins", "energy_meV_per_magnetic_atom": 0}, {"order": "no moments", "energy_meV_per_magnetic_atom": 10.8}]}, "structure": {"cell": {"a": 5.509, "c": 7.81}, "sites": [["Sr", "1a", 0, 0, 0], ["Y", "1b", 0, 0, 0.5], ["Y", "1c", 0.5, 0.5, 0], ["Y", "1d", 0.5, 0.5, 0.5], ["Mg", "4i", 0, 0.5, 0.2649]], "relaxed_in": "r²SCAN", "starting_structure": "a calculated one from the Alexandria database"}, "ground_state": {"method": "r²SCAN", "program": "dft", "energy_above_hull_meV_per_atom": 48}, "notes_on_the_results": {"notes": ["By their coarse meshes of k-points, the list's energies can be several meV off.", "The polarisation is averaged over about 0.1 eV, and is negative since it favours the minority spin.", "The magnetic order is undecided, since a rougher run with opposed spins, which are slight within the atomic spheres, ended near or below parallel spins and wasn't followed up. The values are for the lowest of the other states. DFT often gives a metal weak moments that the real one lacks, so this one's may not be real.", "No state is clearly lower than this one, of those found from six collinear starts. The list's distances and energies, per Y, are from rougher runs with fewer k-points, on the structure relaxed from parallel spins. With the two compared states relaxed and with the full k-points, the best other state lies 8.8 meV per Y higher. One rougher run, whose opposed spins are slight within the atomic spheres, ended 2.6 meV per Y above parallel spins, and isn't counted among the other states. So parallel spins may lead by less or not at all."]}}